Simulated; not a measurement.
{"formula": "Ag2ZnSiS4", "space_group": "Pmn2_1", "property": "point defect", "of": {"defect": "Ag vacancy"}, "method": {"name": "r²SCAN supercell at one k-point, searched from several starting structures in PBEsol, corrected for its size, and set against HSE06's band edges", "program": "VASP 6.6.1, with our DFT code for the band edges and the permittivity, and pydefect 0.10.1 for the correction"}, "notes": ["Charges from +1 to −1 were calculated, in a supercell of 48 atoms whose images lie 9.5 Å apart. There, at one mean-value k-point, away from Γ, VASP relaxed seven defect structures with PBEsol, and then, with r²SCAN, the best at each charge that the defect held. A relaxation stops, often at its first step in the second functional, once it is predicted to gain under 4 meV more in the first or 8 meV in the second, and that gain is counted. One that runs out of steps may have up to 50 meV left. The size correction (after Kumagai and Oba) uses a static permittivity of 7.9 to 8.8 by axis.", "The remaining notes are on the crystal's structure and ground state.", "r²SCAN puts Cu's and Ag's filled d levels too high, so such a compound's gap is typically 0.6 to 1.1 eV too narrow, and can close."], "caution": "Some of these results are doubtful; see the notes after them.", "values": {"host_band_gap_eV": 2.54, "stable_charges": [0, -1], "further_charges_may_be_stable": true, "transition_levels": [{"charges": "0/-1", "above_valence_band_eV": null, "below_conduction_band_eV": null}], "formation_energy_with_fermi_level_at_valence_band_top_eV": {"+1": 0.93, "0": null, "-1": 1.13}, "formation_energy_with_fermi_level_in_mid_gap_eV": -0.14, "growth_for_these_energies": {"favours_the_defect": "most", "chemical_potentials_from_elements_at_0_K_eV": {"Ag": -0.28}, "in_equilibrium_with": ["elemental S", "solid SiS₂ from the Materials Project", "solid ZnS from the Materials Project"]}, "opposite_growth": {"chemical_potentials_from_elements_at_0_K_eV": {"Ag": 0.0}, "in_equilibrium_with": ["elemental Ag"], "adds_to_formation_energy_eV": 0.28}}, "structure": {"cell": {"a": 7.321, "b": 7.045, "c": 6.444}, "sites": [["Ag", "4b", 0.2395, 0.1662, 0], ["Zn", "2a", 0, 0.3614, 0.4809], ["Si", "2a", 0, 0.6637, 0.9849], ["S", "2a", 0, 0.3909, 0.8452], ["S", "2a", 0, 0.6522, 0.3152], ["S", "4b", 0.2387, 0.8196, 0.8904]], "relaxed_in": "r²SCAN", "starting_structure": "a calculated one from the Open Quantum Materials Database"}, "ground_state": {"method": "r²SCAN", "program": "our DFT code", "energy_above_hull_meV_per_atom": 14, "magnetic_order": "none"}, "notes_on_the_results": {"notes": ["Aligned by the mean electrostatic potential, HSE06's valence-band top lies 0.50 eV below r²SCAN's, and its conduction-band bottom 0.20 eV above r²SCAN's, whose gap is 1.84 eV with the supercell's settings. Unless it is said below, a deep level stays put while those edges move, so its depth changes by that edge's shift.", "The level (0/−1) isn't settled: at a charge of 0, the search for a trapped hole found only one that has at most a quarter of its orbital on any one atom, and whose depth this method can't give. Whatever that state's energy, the charges +1 and −1 cross 0.10 eV above the valence-band top and 2.44 eV below the conduction-band bottom, so the acceptor level is at least that deep.", "At a charge of −1, its 4 nearest S (at first 2.52 to 2.59 Å away) move about 0.1 Å inwards. At a charge of +1, its 4 nearest S (at first 2.52 to 2.59 Å away) move by 0.1 to 0.4 Å inwards, and two S have formed a bond of 2.13 Å.", "These further numbers aren't settled. At a charge of 0 the search for a trapped hole found one that is bound by 0.25 eV, but only 24% of it lies on its leading atom. The distortion that traps the hole costs 0.23 eV, so that its light would peak at 2.06 eV.", "Whether a charge more positive than 0 is stable isn't known, since that turns on an energy that this method can't give.", "These numbers aren't settled, and are only for information. With the Fermi level at the valence-band top, the formation energy came out at 0.95 eV or less at a charge of 0. A bound isn't a run's energy, but that of the next charge with a weakly bound carrier added.", "With the Fermi level less than 1.41 eV below the conduction-band bottom its energy is below zero, so it would form until it had pushed the Fermi level back.", "HSE06 often makes so wide a gap too narrow, by a few tenths of an eV or, in the widest, by over 2 eV, so levels may lie further from one edge or both than is given, and one just inside the true gap may be missed. The edges' error also passes into the formation energies of charged states, and of those with a shallow or localised carrier.", "The remaining notes are on the crystal's structure and ground state.", "The crystal lies 14 meV per atom above another structure of this formula, one from the Materials Project in space group Pc."], "on_the_method": {"known_error": "This sort of defect wasn't checked systematically, but donors' levels deeper than 0.1 eV were 0.4 eV from measured ones on average, and anion vacancies' 0.6 eV; formation energies were 0.5 eV off for Schottky and Frenkel pairs, nearly all in halides, and a like calculation of neutral oxygen vacancies was 0.8 eV off."}}, "run_times": {"this_property": ["Our DFT code, r²SCAN single point (16 atoms, 36 k-points): 12 s on 4 vCPUs (AMD EPYC).", "Our DFT code, HSE06 single point (16 atoms, 36 k-points): 84 s on 16 vCPUs (AMD EPYC).", "Our DFT code, r²SCAN single point with band energies (16 atoms, 54 k-points, bands at 4 k-points): 16 s on 4 vCPUs (AMD EPYC).", "Our DFT code, r²SCAN DFPT Γ-point phonons, permittivity and Born charges with their ground state (16 atoms, 48 k-points, 150-point k-mesh for the density and further k-points of its own for the field's response): 2.2 min on 16 vCPUs (AMD EPYC).", "pydefect, finite-size charge corrections, 14 runs: 1 to 3 s each on 4 vCPUs (AMD EPYC), summing to 27 s.", "Its runs, timed or not, include those on the perfect crystal, and any on an element, but not those behind its hull of competing phases."]}}